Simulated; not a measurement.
{"formula": "KCrAs2O7", "space_group": "P-1", "property": "refractive index and optical absorption", "method": {"name": "r²SCAN+U by independent particles, moved to HSE06's gap, without excitons, local fields, phonons or spin–orbit coupling", "program": "dft", "known_error": "We have no test on magnets, and in our tests on 54 other crystals with direct gaps over 1.2 eV, it missed the refractive index measured below the gap by 3% on average."}, "notes": ["In a magnet one shift for all transitions is crude, and those within an ion's own shell, which colour many such crystals, are missing.", "The onsets share the error of HSE06's gap. In our tests on 44 magnetic insulators of 3d metals, HSE06 missed the measured gap, mostly an edge of absorption, by 0.7 eV on average, and was usually too wide.", "The remaining notes are on the crystal's structure and ground state.", "In our tests on oxides, the gap in r²SCAN with a U missed measured ones by 0.5 eV on average, and was about as often too wide as too narrow.", "r²SCAN+U can choose the wrong magnetic order, or give one to a crystal that really has none."], "values": {"refractive_index_at_long_wavelengths": 1.75, "electronic_permittivity": 3.05, "refractive_index_at_589_nm": 1.77, "refractive_index_at_589_nm_by_polarisation": {"at 34° from c": 1.76, "at 26° from a": 1.76, "at 38° from b": 1.79}, "birefringence_at_long_wavelengths": 0.035, "birefringence_at_589_nm": 0.037, "abbe_number": 42, "onset_of_direct_absorption_at_1_per_μm_eV": 5.02, "onset_above_band_gap_eV": 0.14, "onset_of_direct_absorption_at_10_per_μm_eV": 6.25, "direct_absorption_at_589_nm_per_μm": 0, "efficiency_of_an_ideal_solar_cell_0.5_μm_thick_by_direct_absorption_percent": 0.0}, "structure": {"cell": {"a": 6.321, "b": 6.424, "c": 8.172, "alpha": 96.17, "beta": 104.29, "gamma": 103.95}, "sites": [["K", "1a", 0, 0, 0], ["K", "1b", 0, 0, 0.5], ["Cr", "2i", 0.376, 0.6934, 0.2252], ["As", "2i", 0.1734, 0.4638, 0.8094], ["As", "2i", 0.4834, 0.2477, 0.3336], ["O", "2i", 0.0907, 0.6975, 0.2824], ["O", "2i", 0.2067, 0.6506, 0.978], ["O", "2i", 0.2321, 0.6129, 0.6468], ["O", "2i", 0.3112, 0.3771, 0.2214], ["O", "2i", 0.333, 0.2894, 0.8312], ["O", "2i", 0.4272, 1.0059, 0.2122], ["O", "2i", 0.4465, 0.2376, 0.5283]], "relaxed_in": "r²SCAN+U (U = 1 eV on Cr)", "starting_structure": "a guess, made by putting other elements into another crystal's structure, and relaxing or resizing it with learned potentials"}, "ground_state": {"method": "r²SCAN+U", "program": "dft", "energy_above_hull_meV_per_atom": 0, "magnetic_order": "antiferromagnetic"}, "notes_on_the_results": {"notes": ["Every transition is moved up by 1.52 eV, which makes the least direct gap 4.91 eV, as in HSE06. The band gap in HSE06 is 4.88 eV, and without phonons nothing is absorbed between the two.", "The transition across r²SCAN+U's least direct gap, at Γ, is forbidden or nearly so: its Kane energy 2|p|²/m is under 0.01 eV. The first transition at that point whose mean Kane energy is 1 eV or more lies 1.56 eV higher.", "Some polarisation reaches 1 per μm at 4.98 eV, and at 5.09 eV all of them do, a spread of 0.12 eV. The first polarisation lies at 6° from b and the last at 46° from a, 88° apart.", "Up to 12 eV, the mean ε₂, smoothed by 0.1 eV, has peaks of 0.41 at 5.3 eV and 3.2 at 7.6 eV."]}, "run_times": {"this_property": ["HSE06 single point with band energies (22 atoms, 18 k-points, bands at 6 k-points, spin-polarised): 2.0 min on 16 vCPUs (Intel Xeon).", "r²SCAN+U single point with independent-particle optics (22 atoms, 120 k-points, 30-point k-mesh for the optics, 171 bands, k·p interpolation between the k-points, spin-polarised): 1.9 min on 16 vCPUs (Intel Xeon).", "r²SCAN+U single point with independent-particle optics (22 atoms, 120 k-points, 1 k-point for the optics, 45 empty bands, spin-polarised): 83 s on 16 vCPUs (AMD EPYC).", "Together these used 83 vCPU-minutes."]}}